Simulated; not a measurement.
{"formula": "NaAgPdCl6", "space_group": "P4_2nm", "property": "spin–orbit splittings at the band edges", "method": {"name": "r²SCAN with spin–orbit coupling", "program": "dft", "known_error": "In our tests on 11 semiconductors with no atom heavier than tellurium, r²SCAN's split-off energies were typically 5% under the measured ones (in Carrier and Wei, arXiv:cond-mat/0403409), while its gaps are usually too narrow, and its spin splittings have had only one test against measurement (Sakano et al., arXiv:1205.3005)."}, "notes": ["The bands, and so the gap, were made self-consistent with spin–orbit coupling, with no atom moved.", "Coordinates of k are in the reciprocal axes of the conventional cell.", "The remaining notes are on the crystal's structure and ground state.", "r²SCAN puts Cu's and Ag's filled d levels too high, so such a compound's gap is typically 1 to 2 eV too narrow, and can close."], "caution": "Some of these results are doubtful; see the notes after them.", "values": {"r²SCAN_gap_without_the_coupling_eV": 0.62, "r²SCAN_gap_with_the_coupling_eV": 0.62, "valence_top_at": "near k = (0.33, 0, 0)", "conduction_bottom_at": "A", "valence_spin_splitting_meV": 16, "conduction_spin_splitting_meV": 0, "conduction_spin_splitting_coefficient_α_eV_Å": 0.11}, "structure": {"cell": {"a": 6.109, "c": 11.471}, "sites": [["Na", "2a", 0, 0, 0], ["Ag", "2a", 0, 0, 0.3216], ["Pd", "2a", 0, 0, 0.6641], ["Cl", "4c", 0.1822, 0.1822, 0.5118], ["Cl", "4c", 0.1912, 0.1912, 0.8095], ["Cl", "4c", 0.226, 0.226, 0.1704]], "relaxed_in": "r²SCAN", "starting_structure": "a calculated one from the Alexandria database"}, "ground_state": {"method": "r²SCAN", "program": "dft", "energy_above_hull_meV_per_atom": 31, "magnetic_order": "none"}, "notes_on_the_results": {"notes": ["r²SCAN's gap with the coupling, 0.62 eV, is well under HSE06's with spin–orbit coupling, 1.31, which can make the spin splittings many times too large.", "Without the coupling, neither edge is a threefold level that lies clear of the other bands, so no split-off energy is given.", "Spins at the valence edge: the band's two branches lie 16 meV apart. The edge lies 0.171 Å⁻¹ from X, where time reversal makes them meet, and 71 meV higher than the band there. That is more than the splitting, so the edge has been moved by something else, and no linear coefficient describes it.", "Spins at the conduction edge: the band's two branches lie within 1 meV of each other. Near A they part by 2αk, with a linear coefficient α of 0.11 eV Å across [0 0 1] and next to nothing along it. The spins circle round the point at right angles to k, in Rashba's pattern. Their component along any one axis makes up at most 50% of their squared length, with each direction of k weighted by its splitting squared. Rashba's pattern makes up 100% of the spins' squared length, with the same weights."]}, "run_times": {"this_property": ["r²SCAN+SOC single point with band energies (18 atoms, 75 k-points, with a search for the band edges over many further k-points): 96 s on 16 vCPUs (Intel Xeon)."]}}